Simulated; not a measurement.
{"series": "Crystals in Pnma with 4 Ni, 4 Ta and 4 X in the primitive cell: Hall coefficients", "what_changes": "the element X, and at times its site or the structure's type", "about": "These values are gathered from the members' own records, and the series may have further members that aren't given here. A pair of members is compared in the methods that have both. The methods disagree on it if two put it in opposite orders, each by more than any stated margin, and it's otherwise too close to tell if one is within that margin. Signs are counted likewise. A percentage is null where the mean size is within the margin. Agreement between methods doesn't show that they're right.", "quantities": [{"quantity": "the mean weak-field Hall coefficient at 295 K, for equal mean free paths, in 1e-10 m³/C", "methods_and_checks": ["Plane-wave PAW DFT, on perfect crystals at zero pressure, some of which may really be disordered, or stable only at another pressure or temperature. The main method is r²SCAN. Every method takes the main one's 0 K lattice. The transport is semiclassical, and the scattering isn't calculated: all states are assumed to have equal paths. The mean is a third of the Hall tensor's trace, and is negative for electrons. Our Hall coefficients missed their lab check, which was fixed beforehand for equal paths. In 15 nonmagnetic compounds at room temperature, two of them silicides and none an aluminide, the main method's differed from the measured ones by a median 59%, with one sign wrong, and 5 of 14 elements' signs were wrong too. For equal times the compounds' differed by 57%, with no sign wrong. With the phonons' own scattering they differed by 39%, with no sign wrong, in the 14 that gave a value. Most of the measurements are of films or were read off figures, and three doubtful ones were left out. Other studies of three of our worst misses, which we looked for only afterwards, differ from those used by up to tenfold and lie nearer to ours, so these figures may overstate our errors up to twofold."], "members": [{"member": "TaNiP (Pnma)", "note": "In r²SCAN its bands' parts of the mean Hall coefficient for equal paths nearly cancel, so unequal scattering could change even its sign.", "r²SCAN": 13.1, "PBEsol": 9.58, "LAK": 15.4, "HSE06": 17.0, "r²SCAN with spin–orbit coupling": 20.2}, {"member": "TaNiGe (Pnma)", "note": "In HSE06 the program warned of a possible lower state, with a gap or unpaired spins, though true metals can get that warning too. None was searched for. For a field along at least one axis, the Hall coefficient's sign depends on the scattering.", "r²SCAN": 2.4, "PBEsol": 2.38, "LAK": 2.32, "HSE06": 2.73, "r²SCAN with spin–orbit coupling": 2.44}, {"member": "TaNiAs (Pnma)", "note": "For a field along at least one axis, the Hall coefficient's sign depends on the scattering. In r²SCAN its bands' parts of the mean Hall coefficient for equal paths nearly cancel, so unequal scattering could change even its sign.", "r²SCAN": 23.4, "PBEsol": 22.1, "LAK": 24.9, "HSE06": 31.9, "r²SCAN with spin–orbit coupling": 42.5}], "agreement": {"margin": 0.05, "all methods": {"on_each_member's_sign": {"agree": 3, "disagree": 0}, "on_each_pair's_order": {"agree": 3, "disagree": 0}}, "PBEsol against r²SCAN": {"on_each_member's_sign": {"agree": 3, "disagree": 0}, "on_each_pair's_order": {"agree": 3, "disagree": 0}, "mean_difference": -1.61, "mean_absolute_difference_as_percent_of_the_mean_size": 12.4, "mean_absolute_difference_in_changes_between_members_as_percent_of_their_mean_size": 16.7}, "LAK against r²SCAN": {"on_each_member's_sign": {"agree": 3, "disagree": 0}, "on_each_pair's_order": {"agree": 3, "disagree": 0}, "mean_difference": 1.24, "mean_absolute_difference_as_percent_of_the_mean_size": 10.0, "mean_absolute_difference_in_changes_between_members_as_percent_of_their_mean_size": 11.3}, "HSE06 against r²SCAN": {"on_each_member's_sign": {"agree": 3, "disagree": 0}, "on_each_pair's_order": {"agree": 3, "disagree": 0}, "mean_difference": 4.24, "mean_absolute_difference_as_percent_of_the_mean_size": 32.7, "mean_absolute_difference_in_changes_between_members_as_percent_of_their_mean_size": 38.9}, "r²SCAN with spin–orbit coupling against r²SCAN": {"on_each_member's_sign": {"agree": 3, "disagree": 0}, "on_each_pair's_order": {"agree": 3, "disagree": 0}, "mean_difference": 8.75, "mean_absolute_difference_as_percent_of_the_mean_size": 67.5, "mean_absolute_difference_in_changes_between_members_as_percent_of_their_mean_size": 90.8}}}, {"quantity": "the mean weak-field Hall coefficient at 295 K, for equal relaxation times, in 1e-10 m³/C", "methods_and_checks": ["Plane-wave PAW DFT, on perfect crystals at zero pressure, some of which may really be disordered, or stable only at another pressure or temperature. The main method is r²SCAN. Every method takes the main one's 0 K lattice. The transport is semiclassical, and the scattering isn't calculated: all states are assumed to have equal times. The mean is a third of the Hall tensor's trace, and is negative for electrons. Our Hall coefficients missed their lab check, which was fixed beforehand for equal paths. In 15 nonmagnetic compounds at room temperature, two of them silicides and none an aluminide, the main method's differed from the measured ones by a median 59%, with one sign wrong, and 5 of 14 elements' signs were wrong too. For equal times the compounds' differed by 57%, with no sign wrong. With the phonons' own scattering they differed by 39%, with no sign wrong, in the 14 that gave a value. Most of the measurements are of films or were read off figures, and three doubtful ones were left out. Other studies of three of our worst misses, which we looked for only afterwards, differ from those used by up to tenfold and lie nearer to ours, so these figures may overstate our errors up to twofold."], "members": [{"member": "TaNiP (Pnma)", "note": "In r²SCAN its bands' parts of the mean Hall coefficient for equal paths nearly cancel, so unequal scattering could change even its sign.", "r²SCAN": 6.05, "PBEsol": 4.88, "LAK": 7.97, "HSE06": 7.09, "r²SCAN with spin–orbit coupling": -12.7}, {"member": "TaNiGe (Pnma)", "note": "In HSE06 the program warned of a possible lower state, with a gap or unpaired spins, though true metals can get that warning too. None was searched for. For a field along at least one axis, the Hall coefficient's sign depends on the scattering.", "r²SCAN": 1.52, "PBEsol": 1.59, "LAK": 1.6, "HSE06": 2.1, "r²SCAN with spin–orbit coupling": 1.24}, {"member": "TaNiAs (Pnma)", "note": "For a field along at least one axis, the Hall coefficient's sign depends on the scattering. In r²SCAN its bands' parts of the mean Hall coefficient for equal paths nearly cancel, so unequal scattering could change even its sign.", "r²SCAN": 20.1, "PBEsol": 20.5, "LAK": 20.9, "HSE06": 25.3, "r²SCAN with spin–orbit coupling": -5.95}], "agreement": {"margin": 0.05, "all methods": {"on_each_member's_sign": {"agree": 1, "disagree": 2}, "on_each_pair's_order": {"agree": 1, "disagree": 2}}, "PBEsol against r²SCAN": {"on_each_member's_sign": {"agree": 3, "disagree": 0}, "on_each_pair's_order": {"agree": 3, "disagree": 0}, "mean_difference": -0.233, "mean_absolute_difference_as_percent_of_the_mean_size": 5.9, "mean_absolute_difference_in_changes_between_members_as_percent_of_their_mean_size": 8.4}, "LAK against r²SCAN": {"on_each_member's_sign": {"agree": 3, "disagree": 0}, "on_each_pair's_order": {"agree": 3, "disagree": 0}, "mean_difference": 0.933, "mean_absolute_difference_as_percent_of_the_mean_size": 10.1, "mean_absolute_difference_in_changes_between_members_as_percent_of_their_mean_size": 9.9}, "HSE06 against r²SCAN": {"on_each_member's_sign": {"agree": 3, "disagree": 0}, "on_each_pair's_order": {"agree": 3, "disagree": 0}, "mean_difference": 2.27, "mean_absolute_difference_as_percent_of_the_mean_size": 24.6, "mean_absolute_difference_in_changes_between_members_as_percent_of_their_mean_size": 24.9}, "r²SCAN with spin–orbit coupling against r²SCAN": {"on_each_member's_sign": {"agree": 1, "disagree": 2}, "on_each_pair's_order": {"agree": 1, "disagree": 2}, "mean_difference": -15.0, "mean_absolute_difference_as_percent_of_the_mean_size": 162.9, "mean_absolute_difference_in_changes_between_members_as_percent_of_their_mean_size": 138.7}}}, {"quantity": "the transverse magnetoresistance at 295 K, in 10 T and for a path of 10 nm, in %", "methods_and_checks": ["Plane-wave PAW DFT, on perfect crystals at zero pressure, some of which may really be disordered, or stable only at another pressure or temperature. The main method is r²SCAN. Every method takes the main one's 0 K lattice. The transport is semiclassical, and the scattering isn't calculated: all states are assumed to have equal paths. It's a mean over three axes at right angles, and has no lab check."], "members": [{"member": "TaNiP (Pnma)", "r²SCAN": 7.1, "PBEsol": 6.7, "LAK": 6.9, "HSE06": 7.8, "r²SCAN with spin–orbit coupling": 6.5}, {"member": "TaNiGe (Pnma)", "note": "In HSE06 the program warned of a possible lower state, with a gap or unpaired spins, though true metals can get that warning too. None was searched for.", "r²SCAN": 1.5, "PBEsol": 1.5, "LAK": 1.5, "HSE06": 1.5, "r²SCAN with spin–orbit coupling": 2.2}, {"member": "TaNiAs (Pnma)", "r²SCAN": 8.2, "PBEsol": 8.1, "LAK": 8.2, "HSE06": 9.2, "r²SCAN with spin–orbit coupling": 8.0}], "agreement": {"margin": 0.01, "all methods": {"on_each_member's_sign": {"agree": 3, "disagree": 0}, "on_each_pair's_order": {"agree": 3, "disagree": 0}}, "PBEsol against r²SCAN": {"on_each_member's_sign": {"agree": 3, "disagree": 0}, "on_each_pair's_order": {"agree": 3, "disagree": 0}, "mean_difference": -0.167, "mean_absolute_difference_as_percent_of_the_mean_size": 3.0, "mean_absolute_difference_in_changes_between_members_as_percent_of_their_mean_size": 6.0}, "LAK against r²SCAN": {"on_each_member's_sign": {"agree": 3, "disagree": 0}, "on_each_pair's_order": {"agree": 3, "disagree": 0}, "mean_difference": -0.0667, "mean_absolute_difference_as_percent_of_the_mean_size": 1.2, "mean_absolute_difference_in_changes_between_members_as_percent_of_their_mean_size": 3.0}, "HSE06 against r²SCAN": {"on_each_member's_sign": {"agree": 3, "disagree": 0}, "on_each_pair's_order": {"agree": 3, "disagree": 0}, "mean_difference": 0.567, "mean_absolute_difference_as_percent_of_the_mean_size": 10.1, "mean_absolute_difference_in_changes_between_members_as_percent_of_their_mean_size": 14.9}, "r²SCAN with spin–orbit coupling against r²SCAN": {"on_each_member's_sign": {"agree": 3, "disagree": 0}, "on_each_pair's_order": {"agree": 3, "disagree": 0}, "mean_difference": -0.0333, "mean_absolute_difference_as_percent_of_the_mean_size": 8.9, "mean_absolute_difference_in_changes_between_members_as_percent_of_their_mean_size": 19.4}}}]}